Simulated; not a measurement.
{"formula": "KCoF4", "space_group": "Cmcm", "property": "Bader charges", "method": {"name": "r²SCAN+U (U = 2.3 eV on Co), with Bader's analysis of the density", "program": "our DFT code", "known_error": "In our tests on over 100 crystals, our DFT code's and VASP's mean charges of an element differed by 0.01 e in the median, and by about 0.3 e at most, in perchlorates, where our DFT code's match a calculation with all the electrons."}, "notes": ["A Bader charge is not an oxidation state: in a salt it's usually smaller, and in an alloy it also counts how the atoms share the space.", "Our own script averages the atoms' charges, and gives any maximum of the density on a bond between two like atoms of a non-metal or metalloid to those atoms.", "The remaining notes are on the crystal's structure and ground state.", "In our tests on five chlorides and bromides, the gap in r²SCAN with a U was up to 1.5 eV too narrow. We have tested no fluoride, whose gap may be several eV too narrow.", "r²SCAN+U can choose the wrong magnetic order, or give one to a crystal that really has none."], "structure": {"cell": {"a": 3.953, "b": 11.684, "c": 7.676}, "sites": [["K", "4c", 0, 0.2762, 0.25], ["Co", "4a", 0, 0, 0], ["F", "4b", 0, 0.5, 0], ["F", "4c", 0, 0.0378, 0.25], ["F", "8f", 0, 0.153, 0.5484]], "relaxed_in": "r²SCAN+U (U = 2.3 eV on Co)", "starting_structure": "a calculated one, made by putting other elements into a structure from the Materials Project or the Crystallography Open Database and relaxing it with the learned potential PET-OMat"}, "values": {"mean_charges_e": {"K": 0.91, "Co": 2.01, "F": -0.73}, "mean_basin_volumes_Å3": {"K": 18.9, "Co": 7.2, "F": 14.9}}, "ground_state": {"method": "r²SCAN+U", "program": "our DFT code", "energy_above_hull_meV_per_atom": 9, "magnetic_order": "antiferromagnetic"}, "notes_on_the_results": {"notes": ["The basins leave out 3% of the cell, where the density is under 0.001 electrons per bohr³.", "The remaining notes are on the crystal's structure and ground state.", "The crystal lies 9 meV per atom above another structure of this formula, one built by analogy with a form of KMnF₄, in space group Pbcm."]}, "run_times": {"this_property": ["Our DFT code, r²SCAN+U single point with Bader charges (24 atoms, 120 k-points, spin-polarised): 47 s on 16 vCPUs (Intel Xeon)."]}}